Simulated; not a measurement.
{"formula": "RaZnS2", "space_group": "Cmcm", "property": "orbital make-up of the electronic states", "method": {"name": "r²SCAN+rVV10, with Löwdin's projections of the states", "program": "our DFT code", "known_error": "In our tests on 61 crystals, our DFT code and VASP agreed within 0.05 eV on a centre and 1 point on a share nine times in ten, but another choice of orbitals often changes a share by 10 to 60% of itself, and typically moves a centre by 0.1 eV, or by 0.3 for an early metal's d and 0.7 for a metal's p."}, "notes": ["Our DFT code projects the states on free atoms' orbitals, made orthogonal by Löwdin's method, and our own script averages over energy, so counts and shares are approximate.", "A shell's centre is the mean energy of the middle 80% of its filled states, over all its element's atoms, and its marks are the means around their 10% and 90% points. Its count includes its share of the bonds, so a formally empty shell has one too.", "In our tests against measurement (in arXiv:1505.05245 and arXiv:2007.11150), r²SCAN put the d states of Zn and Cd 1.6 to 3.2 eV too high.", "Energies are from the valence-band top, and states are counted down to −17 eV. A shell may have gaps between its marks, so its centre is a mean and needn't be a level. Weight in a distant band can pull a mark far out, and the centre too.", "The shares of the highest filled and the lowest empty state are means over any states that are degenerate with them. Those within 0.3 eV can differ, since a flatter band nearby can outweigh that state.", "The rest of the states lies in shells that aren't named, such as most elements' outer s, or in no orbital, as between the atoms. Most metals' empty p shells aren't projected on, so their neighbours' counts and shares take in part of that weight.", "The empty d shell of Ra is projected on for the shares, and not for the counts.", "The d shell of Ra is wide enough to take in part of the neighbours' states, so its weight in the filled states can be too high.", "The values leave out spin–orbit coupling.", "The remaining notes are on the crystal's structure and ground state.", "Nearly all the compounds of Ra from which the hull is built are copies of like elements' compounds, so a missing competing phase is likelier than usual.", "The gap in r²SCAN+rVV10 is typically 20 to 30% too narrow, by our tests."], "structure": {"cell": {"a": 4.074, "b": 14.231, "c": 7.075}, "sites": [["Ra", "4c", 0, 0.3735, 0.25], ["Zn", "4c", 0, 0.1074, 0.25], ["S", "4a", 0, 0, 0], ["S", "4c", 0, 0.6928, 0.25]], "relaxed_in": "r²SCAN+rVV10", "starting_structure": "a guess, made by putting other elements into another crystal's structure, with its cell estimated from like compounds, by learned potentials and a fit to DFT's volumes"}, "values": {"filled_shells": {"Zn 3d": {"electrons_per_atom": 10.0, "centre_eV": -6.32, "lower_mark_eV": -6.6, "upper_mark_eV": -5.7}, "S 3p": {"electrons_per_atom": 5.4, "centre_eV": -1.87, "lower_mark_eV": -4.7, "upper_mark_eV": -0.7}}, "shares_within_0.3_eV_of_the_valence_band_top_percent": {"S 3p": 91, "Zn 3d": 4, "Ra 6d": 1, "the rest": 3}, "shares_within_0.3_eV_of_the_conduction_band_bottom_percent": {"Ra 6d": 61, "S 3p": 7, "Zn 3d": 1, "the rest": 31}, "shares_of_the_highest_filled_state_percent": {"S 3p": 92, "Zn 3d": 5, "Ra 6d": 2, "the rest": 2}, "shares_of_the_lowest_empty_state_percent": {"Ra 6d": 80, "S 3p": 4, "Zn 3d": 1, "the rest": 16}}, "ground_state": {"method": "r²SCAN+rVV10", "program": "our DFT code", "energy_above_hull_meV_per_atom": 15, "magnetic_order": "none"}, "notes_on_the_results": {"notes": ["The remaining notes are on the crystal's structure and ground state.", "The crystal's relaxation began in space group Pnma with 16 atoms in the primitive cell, and ended within 0.03 Å of the higher symmetry of space group Cmcm."]}, "run_times": {"this_property": ["Our DFT code, r²SCAN+rVV10 single point with density of states, 2 runs (8 atoms, 196 k-points, 1,568-point k-mesh for the density of states): 31 to 34 s each on 16 vCPUs (Intel Xeon).", "Of these, the runs added for the analysis of the shells (methods run: r²SCAN+rVV10) used 9.1 vCPU-minutes.", "Of these, the runs added for the analysis of the band edges (methods run: r²SCAN+rVV10) used 8.3 vCPU-minutes.", "A calculation may also rest on runs that weren't added for it."]}}